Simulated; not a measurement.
{"what": "The passage of one Ta atom through monolayer 1T-SnS₂ with no defect.", "series": ["Metals through monolayer 1T-SnS₂ with no defect (the metal changes)", "Ta through openings in monolayer 1T-SnS₂ (the opening changes)", "Ta through sheets with no defect (the sheet changes)"], "method": "Plane-wave PAW DFT in our DFT code, with a smooth cutoff about 330 eV, Gaussian smearing of 0.01 eV, a dipole correction and a search for lower electronic states at each minimum and top. Structures, and every value that names no other method, are from r²SCAN+rVV10 on Γ alone, at its own lattice constant. The values of HSE06+rVV10, rev-vdW-DF2, RPBE are single points at those structures, and not their own minima or saddles. HSE06's rVV10 has our DFT code's own fitted damping. RPBE has no dispersion. Each value under energies includes the change that r²SCAN+rVV10 gave on a Γ-centred 3×3 k-mesh. The periodic cell is neutral, with one guest, and the sheet free-standing, with no substrate, metal film or field. Energies are static, with no zero-point or thermal terms, and with collinear spin and no spin–orbit coupling.", "search": "The learned potential PET-MAD-S 1.6 proposed the structures: it dropped the atom on up to ten spots of each face (or of one, where they're alike) and put it at 16 random places in the sheet, all within 2.4 Å of the cell's middle, and relaxed 1 way through, of which 1 had its minima relaxed in DFT. The minima and tops given here were then relaxed in r²SCAN+rVV10, with every atom free and the cell fixed, the tops by a climbing elastic band. The atom was also dropped on any of the usual sites that those lacked in r²SCAN+rVV10 itself. The path is the lowest over all those hops, which may be joined through copies by symmetry. Hops that looked far lower than the highest weren't climbed. No path was tried on which the atom stays behind in place of one of the sheet's, so a lower route may exist. The landings and the path were chosen on the coarser k-mesh. In choosing the deepest minimum, two more within 0.15 eV of the lowest were also compared on the finer one.", "lab_check": "The barriers are unchecked, as we found no measured one for a metal's passage through a known opening. Against related measurements, mostly on supported sheets or bulk crystals, r²SCAN+rVV10 missed two of our marks. Taking a top under the free atom's energy plus 0.3 eV as passable, it gave 4 of 5 reported outcomes (3 of them inferred with DFT's help), but not the only one that was blocked, Au at bilayer silica. For K on graphene it gave a binding 46% (0.46 eV) stronger, and a height just over 7% lower, than those on graphite, against marks of 25% and 7%. It met our marks on 6 bond lengths in graphene's holes (1.2% off on average; 4 are EXAFS fits of N-doped carbon powders) and on adatoms' sites and magnetism (5 of 6 right, but not Co's site).", "known_errors": "The search can miss a lower path or minimum. A second one, with other random starts and twice the effort, moved 5 of 58 random cases' barriers by over 0.1 eV: one down by 0.4 eV (53%), and four up by 8 to 14%. Another learned potential led DFT to a barrier over 0.1 eV lower in 2 of 27 (by 4 to 5%), and to such a deeper minimum in 1 of 28 (by 7% of its binding). Cells about twice as large moved 10 barriers by 0.05 eV on average (1.5% of their mean, but 45% of the smallest), and their binding energies by up to 7%, though the cases that depend most on the k-mesh weren't among them. In 4 cases VASP, on the same structures, differed by up to 0.02 eV in the barrier (at most 8%) and up to 0.13 eV in the binding energy (29% of that one).", "definitions": "A minimum counts if the guest has pulled none of the sheet's atoms from its place, or else only where no other was found. A landing is the lowest such one that an atom dropped from that side relaxed into, which can lie within the sheet, or at which the proposed paths stopped at over 2.0 Å from the middle on that side, if the way from there has the same top. A barrier is the path's top over that landing, so it leaves out the energy to get away again afterwards. The binding energy is the free atom's and the empty sheet's, less that of the deepest minimum that counts, which needn't lie on the path. A height is over the sheet's middle plane, as that lies about the atom. The solid metal is bcc Ta. An atom is out of its place if it has lost over half of its bonds or, except at a landing, if the guest has taken its site. Such exchanges weren't searched for, and can lie much deeper.", "doubts": ["Some of these results are doubtful; see the notes after them."], "empty_sheet": {"cell": "Sn16S32", "unstrained_lattice_constant_A": 3.655, "faces_are_alike": true, "widest_straight_channel_radius_to_the_nuclei_A": 1.21, "cell_moment_muB": {"r²SCAN+rVV10": 0.0, "HSE06+rVV10": 0.0, "rev-vdW-DF2": 0.0, "RPBE": 0.0}, "highest_filled_and_lowest_empty_level_from_the_upper_vacuum_eV": {"r²SCAN+rVV10": [-7.16, -5.14], "HSE06+rVV10": [-7.49, -4.97]}}, "free_atom_moment_muB": {"r²SCAN+rVV10": 3.0, "HSE06+rVV10": 3.0, "rev-vdW-DF2": 3.0, "RPBE": 3.0}, "outcome": "A trap lies on the path, out of which the atom has to climb about 3.9 eV in r²SCAN+rVV10, more than the barrier from above.", "energies": {"barrier_from_above_eV": {"r²SCAN+rVV10": 1.99, "HSE06+rVV10": 1.92, "rev-vdW-DF2": 1.55, "RPBE": 1.83}, "binding_energy_eV": {"r²SCAN+rVV10": 7.06, "HSE06+rVV10": 6.99, "rev-vdW-DF2": 7.42, "RPBE": 6.58}, "top_over_the_free_atom_eV": {"r²SCAN+rVV10": -5.07, "HSE06+rVV10": -5.07, "rev-vdW-DF2": -5.87, "RPBE": -4.75}, "deepest_minimum_over_the_solid_metal_eV": {"r²SCAN+rVV10": 1.25}, "top_over_the_solid_metal_eV": {"r²SCAN+rVV10": 3.23}}, "agreement": {"barrier_from_above": "The 4 functionals span 0.44 eV (22% of r²SCAN+rVV10's value), and agree on the sign.", "binding_energy": "The 4 functionals span 0.84 eV (12% of r²SCAN+rVV10's value), and agree on the sign.", "top_over_the_free_atom": "The 4 functionals span 1.12 eV (22% of r²SCAN+rVV10's value), and agree on the sign."}, "landing_from_above": {"height_A": 1.81, "nearest_neighbours_A": {"S": [2.33, 2.33, 2.33], "Sn": [2.82, 2.82, 2.82]}, "guest_hirshfeld_moment_muB": 0.28, "guest_bader_charge_e": 1.63, "sheet_bonds_opened": ["S–Sn from 2.57 to 3.22 Å", "S–Sn from 2.57 to 3.22 Å", "S–Sn from 2.57 to 3.22 Å", "S–Sn from 2.57 to 3.22 Å", "S–Sn from 2.57 to 3.23 Å", "S–Sn from 2.57 to 3.22 Å"], "largest_move_of_a_sheet_atom_A": 0.75, "cell_moment_muB": {"r²SCAN+rVV10": 1.0, "HSE06+rVV10": 1.0, "rev-vdW-DF2": 1.0, "RPBE": 1.0}, "highest_filled_and_lowest_empty_level_from_the_upper_vacuum_eV": {"r²SCAN+rVV10": [-6.37, -5.56], "HSE06+rVV10": [-6.62, -5.33]}}, "top_of_the_path": {"height_A": 0.87, "nearest_neighbours_A": {"S": [2.26, 2.28, 2.42, 2.53], "Sn": [2.74, 2.87, 2.94]}, "guest_hirshfeld_moment_muB": 0.05, "guest_bader_charge_e": 1.8, "sheet_bonds_opened": ["S–Sn from 2.57 to 3.66 Å", "S–Sn from 2.57 to 3.94 Å", "S–Sn from 2.57 to 3.19 Å", "S–Sn from 2.57 to 3.13 Å", "S–Sn from 2.57 to 3.22 Å"], "largest_move_of_a_sheet_atom_A": 1.94, "cell_moment_muB": {"r²SCAN+rVV10": 1.0, "HSE06+rVV10": 1.0, "rev-vdW-DF2": 1.0, "RPBE": 1.0}, "about_the_moments": "On the finer k-mesh r²SCAN+rVV10 gives the cell 0.54 μB, so these moments, and the splitting of any levels, come partly from the coarser one.", "highest_filled_and_lowest_empty_level_from_the_upper_vacuum_eV": {"r²SCAN+rVV10": [-5.26, -5.13], "HSE06+rVV10": [-5.3, -4.98]}, "energy_of_bending_the_sheet_alone_eV": 7.28}, "lower_minimum_with_an_atom_of_the_sheet_out_of_its_place": {"under_the_deepest_that_counts_eV": 2.6, "height_A": -0.17, "from_the_axis_A": 1.83, "nearest_neighbours_A": {"S": [2.38, 2.38, 2.42, 2.53, 2.56, 2.56]}, "sheet_bonds_opened": ["S–Sn from 2.57 to 5.65 Å", "S–Sn from 2.57 to 5.65 Å", "S–Sn from 2.57 to 4.45 Å", "S–Sn from 2.57 to 4.29 Å"], "sheet_bonds_made": ["S–Sn from 4.47 to 2.59 Å"]}, "path": {"about": "From above to below, in r²SCAN+rVV10, without the finer mesh. Energies count from the landing from above, and the images' include the smearing's entropy.", "steps": [{"minimum_eV": 0.0, "height_A": 1.81, "nearest_neighbours_A": {"S": [2.33, 2.33, 2.33], "Sn": [2.82, 2.82, 2.82]}}, {"hop": "climbed", "top_eV": 0.14, "images_height_A": [1.81, 1.85, 2.0, 1.86, 1.82], "images_eV": [0.0, 0.14, 0.06, -0.1, -0.2], "images_cell_moment_muB": [1.0, 1.0, 1.0, 1.0, 1.0]}, {"minimum_eV": -0.2, "height_A": 1.82, "nearest_neighbours_A": {"S": [2.15, 2.37, 2.37], "Sn": [2.8, 2.8, 3.16]}}, {"hop": "climbed", "top_eV": 1.42, "images_height_A": [1.82, 1.11, 1.01, 0.87, 0.79, 0.8, 0.16, -0.1, -0.34], "images_eV": [-0.2, 0.06, 0.24, 1.42, 0.11, 0.44, -0.08, -2.59, -2.44], "images_cell_moment_muB": [1.0, 1.0, 1.0, 1.0, 1.0, 1.0, 1.0, 1.0, 1.0], "its_dips_relaxed": [{"minimum_eV": 0.05, "height_A": 0.8, "nearest_neighbours_A": {"S": [2.29, 2.32, 2.35, 2.37], "Sn": [2.8, 2.87]}}, {"minimum_eV": -2.6, "height_A": -0.17, "nearest_neighbours_A": {"S": [2.38, 2.38, 2.42, 2.53, 2.56, 2.56]}}]}, {"minimum_eV": -2.44, "height_A": -0.34, "nearest_neighbours_A": {"S": [2.35, 2.35, 2.36, 2.59, 2.59, 2.63]}}, {"hop": "climbed", "top_eV": 1.31, "images_height_A": [-0.34, -0.45, -0.73, -0.9, -0.64, -0.79, -0.98, -1.07], "images_eV": [-2.44, -1.93, -0.2, 0.58, 1.31, 0.8, 0.22, 0.04], "images_cell_moment_muB": [1.0, 1.0, 1.0, 1.0, 1.0, 1.0, 1.0, 1.0]}, {"minimum_eV": 0.04, "height_A": -1.07, "nearest_neighbours_A": {"S": [2.3, 2.38, 2.38, 2.6], "Sn": [2.72, 2.72, 3.03]}}, {"hop": "climbed", "top_eV": 0.33, "images_height_A": [-1.07, -0.85, -1.12, -1.38, -1.82], "images_eV": [0.04, 0.33, 0.06, -0.03, -0.2], "images_cell_moment_muB": [1.0, 1.0, 1.0, 1.0, 1.0]}, {"minimum_eV": -0.2, "height_A": -1.82, "nearest_neighbours_A": {"S": [2.15, 2.37, 2.37], "Sn": [2.8, 2.8, 3.16]}}, {"hop": "a copy of another by symmetry", "top_eV": 0.14, "images_height_A": [-1.82, -1.86, -2.0, -1.85, -1.81], "images_eV": [-0.2, -0.1, 0.06, 0.14, 0.0], "images_cell_moment_muB": [1.0, 1.0, 1.0, 1.0, 1.0]}, {"minimum_eV": 0.0, "height_A": -1.81, "nearest_neighbours_A": {"S": [2.33, 2.33, 2.33], "Sn": [2.82, 2.82, 2.82]}}], "higher_paths_tops_eV": [1.54]}, "structures": {"about": "Cartesian positions in Å, from r²SCAN+rVV10, of the guest and of 24 of the sheet's atoms about its way.", "cell": [[14.62, 0.0, 0.0], [-7.31, 12.662, 0.0], [0.0, 0.0, 17.0]], "empty": ["Sn -0.91 1.58 0.00", "S 0.91 0.53 1.46", "S -0.91 -0.53 -1.46", "Sn -2.74 4.75 0.00", "S -0.91 3.69 1.46", "S -2.74 2.64 -1.46", "Sn 0.91 -1.58 0.00", "S 2.74 -2.64 1.46", "S 0.91 -3.69 -1.46", "Sn 2.74 1.58 0.00", "S 4.57 0.53 1.46", "S 2.74 -0.53 -1.46", "Sn 0.91 4.75 0.00", "S 2.74 3.69 1.46", "S 0.91 2.64 -1.46", "Sn 4.57 -1.58 0.00", "S -4.57 -2.64 1.46", "Sn -4.57 1.58 0.00", "S -2.74 0.53 1.46", "S -4.57 -0.53 -1.46", "Sn -0.91 -4.75 0.00", "Sn -2.74 -1.58 0.00", "S -0.91 -2.64 1.46", "S -2.74 -3.69 -1.46"], "landing_from_above": ["Ta -0.91 -0.53 1.37", "Sn -0.91 1.59 -0.49", "S 1.06 0.61 1.86", "S -0.91 -0.53 -2.21", "Sn -2.73 4.77 0.02", "S -0.91 3.61 1.33", "S -2.89 2.66 -1.51", "Sn 0.92 -1.59 -0.50", "S 2.67 -2.60 1.33", "S 0.86 -3.83 -1.51", "Sn 2.75 1.59 0.14", "S 4.58 0.49 1.53", "S 2.83 -0.41 -1.51", "Sn 0.90 4.77 0.02", "S 2.72 3.72 1.53", "S 1.06 2.66 -1.51", "Sn 4.58 -1.61 0.02", "S -4.50 -2.60 1.33", "Sn -4.58 1.59 0.14", "S -2.89 0.61 1.86", "S -4.66 -0.41 -1.51", "Sn -0.91 -4.76 0.14", "Sn -2.75 -1.58 -0.50", "S -0.92 -2.80 1.86", "S -2.69 -3.83 -1.51"], "top_of_the_path": ["Ta -1.05 -0.43 1.14", "Sn -0.22 2.26 1.68", "S 1.36 -0.09 1.83", "S -0.69 -0.11 -1.07", "Sn -2.80 4.70 -0.13", "S -1.11 4.48 1.81", "S -2.71 2.57 -1.36", "Sn 1.22 -1.80 -0.12", "S 2.93 -2.87 1.27", "S 0.84 -3.72 -1.63", "Sn 2.76 1.55 0.14", "S 4.65 0.41 1.40", "S 2.76 -0.47 -1.54", "Sn 0.90 4.88 0.07", "S 2.65 3.65 1.66", "S 0.63 2.56 -0.83", "Sn 4.63 -1.63 -0.21", "S -4.72 -2.69 1.36", "Sn -4.60 1.66 -0.12", "S -2.94 0.61 1.89", "S -4.61 -0.49 -1.63", "Sn -0.94 -4.80 -0.03", "Sn -3.06 -1.73 -0.19", "S -0.62 -2.76 1.64", "S -2.75 -3.76 -1.56"]}, "notes_on_the_results": {"doubts": ["The finer k-mesh moved r²SCAN+rVV10's barrier from 1.42 to 1.99 eV, so it probably depends on the cell's size too."]}, "run_times": ["relaxation with r²SCAN+rVV10 in our DFT code (3 atoms): 7 s on 8 vCPUs (AMD EPYC).", "starting structures, relaxed by the learned potential PET-MAD-S 1.6 (48 atoms): 23 s on 4 vCPUs (AMD EPYC).", "r²SCAN+rVV10 relaxations in our DFT code, with searches for lower electronic states, 14 runs (48 to 49 atoms): 19 to 474 s each on 16 vCPUs (AMD EPYC, Intel Xeon).", "a search for resting places and paths, by the learned potential PET-MAD-S 1.6 (49 atoms): 803 s on 8 vCPUs (AMD EPYC).", "r²SCAN+rVV10 climbing elastic band in our DFT code, with a search for lower electronic states at its top, 8 runs (49 atoms): 223 to 626 s each on 16 vCPUs (AMD EPYC).", "single points in our DFT code, with searches for lower electronic states, by r²SCAN+rVV10, rev-vdW-DF2, RPBE, 6 runs (1 to 49 atoms): 50 to 338 s each on 16 vCPUs (AMD EPYC, Intel Xeon).", "HSE06+rVV10 single point in our DFT code, started from r²SCAN+rVV10's, with searches for lower electronic states, 4 runs (1 to 49 atoms): 14 to 22 s each on one H200.", "single points in our DFT code, with searches for lower electronic states, by r²SCAN+rVV10 (48 atoms): 70 s on 16 vCPUs (AMD EPYC).", "r²SCAN+rVV10 relaxation of the solid metal in our DFT code (1 atoms): 18 s on 8 vCPUs (AMD EPYC)."]}